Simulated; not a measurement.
{"formula": "SrTcO3", "space_group": "Pnma", "property": "orbital make-up of the electronic states", "method": {"name": "r²SCAN, with Löwdin's projections of the states", "program": "our DFT code", "known_error": "In our tests on 61 crystals, our DFT code and VASP agreed within 0.05 eV on a centre and 1 point on a share nine times in ten, but another choice of orbitals often changes a share by 10 to 60% of itself, and typically moves a centre by 0.1 eV, or by 0.3 for an early metal's d and 0.7 for a metal's p."}, "notes": ["Our DFT code projects the states on free atoms' orbitals, made orthogonal by Löwdin's method, and our own script averages over energy, so counts and shares are approximate.", "A shell's centre is the mean energy of the middle 80% of its filled states, over all its element's atoms, and its marks are the means around their 10% and 90% points. Its count includes its share of the bonds, so a formally empty shell has one too.", "What a shell has below the lowest energy that is counted, as in the 2s bands of N, O and F, is left out, so its count can be short.", "Energies are from the valence-band top, and states are counted down to −12 eV. A shell may have gaps between its marks, so its centre is a mean and needn't be a level. Weight in a distant band can pull a mark far out, and the centre too.", "The shares of the highest filled and the lowest empty state are means over any states that are degenerate with them. Those within 0.3 eV can differ, since a flatter band nearby can outweigh that state.", "The rest of the states lies in shells that aren't named, such as most elements' outer s, or in no orbital, as between the atoms. Most metals' empty p shells aren't projected on, so their neighbours' counts and shares take in part of that weight.", "The empty d shell of Sr is projected on for the shares, and not for the counts.", "The d shell of Sr is wide enough to take in part of the neighbours' states, so its weight in the filled states can be too high.", "The remaining notes are on the crystal's structure and ground state.", "r²SCAN can choose the wrong magnetic order, or give one to a crystal that really has none."], "caution": "The crystal's structure or ground state is in some doubt; see the notes after the results.", "structure": {"cell": {"a": 5.58, "b": 7.903, "c": 5.611}, "sites": [["Sr", "4c", 0.0148, 0.25, 0.4976], ["Tc", "4a", 0, 0, 0], ["O", "4c", 0.4962, 0.25, 0.5498], ["O", "8d", 0.2283, 0.5258, 0.7284]], "relaxed_in": "r²SCAN", "starting_structure": "a calculated one from the Materials Project"}, "values": {"filled_shells": {"Tc 4d": {"electrons_per_atom": 4.8, "centre_eV": -3.84, "lower_mark_eV": -6.9, "upper_mark_eV": -0.3}, "O 2p": {"electrons_per_atom": 5.1, "centre_eV": -4.18, "lower_mark_eV": -6.6, "upper_mark_eV": -1.9}}, "shares_within_0.3_eV_of_the_valence_band_top_percent": {"Tc 4d": 55, "O 2p": 42, "Sr 4d": 2, "the rest": 1}, "shares_within_0.3_eV_of_the_conduction_band_bottom_percent": {"Tc 4d": 79, "O 2p": 13, "Sr 4d": 2, "the rest": 7}, "shares_of_the_highest_filled_state_percent": {"Tc 4d": 55, "O 2p": 42, "Sr 4d": 1, "the rest": 1}, "shares_of_the_lowest_empty_state_percent": {"Tc 4d": 83, "O 2p": 6, "Sr 4d": 1, "the rest": 10}}, "ground_state": {"method": "r²SCAN", "program": "our DFT code", "energy_above_hull_meV_per_atom": 0, "magnetic_order": "antiferromagnetic"}, "notes_on_the_results": {"notes": ["The remaining notes are on the crystal's structure and ground state.", "Without a U, the gap in r²SCAN of a compound with moments on an open d shell can be several times too narrow."]}, "run_times": {"this_property": ["Our DFT code, r²SCAN single point with density of states, 2 runs (20 atoms, 100 k-points, 700-point k-mesh for the density of states, spin-polarised): 71 to 85 s each on 16 vCPUs (AMD EPYC).", "Of these, the runs added for the analysis of the shells (methods run: r²SCAN) used 19 vCPU-minutes.", "Of these, the runs added for the analysis of the band edges (methods run: r²SCAN) used 23 vCPU-minutes.", "A calculation may also rest on runs that weren't added for it."]}}